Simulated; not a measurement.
{"formula": "Gd2GaSbO7", "space_group": "Imma", "property": "band gap", "method": {"name": "HSE06, without phonons or spin–orbit coupling, but for the values that name the coupling", "program": "dft", "known_error": "In our tests on crystals other than halides to which it gave 4 to 6 eV, HSE06 missed 14 measured band gaps by 0.4 eV on average, nearly always too narrow, and 28 edges of absorption by as much, either way."}, "notes": ["That is with the moments along c, and is only an estimate, since a magnet's band edges may be other states in the two methods.", "The remaining notes are on the crystal's structure and ground state.", "r²SCAN can choose the wrong magnetic order, or give one to a crystal that really has none."], "values": {"band_gap_eV": 4.23, "gap_type": "direct", "valence_top_at": "Γ", "conduction_bottom_at": "Γ", "least_direct_gap_eV": 4.23, "band_gap_with_spin_orbit_eV": 4.23}, "structure": {"cell": {"a": 7.212, "b": 7.331, "c": 10.262}, "sites": [["Gd", "4a", 0, 0, 0], ["Gd", "4c", 0.25, 0.25, 0.25], ["Ga", "4d", 0.25, 0.25, 0.75], ["Sb", "4b", 0, 0, 0.5], ["O", "4e", 0, 0.25, 0.1261], ["O", "4e", 0, 0.25, 0.4213], ["O", "4e", 0, 0.25, 0.8313], ["O", "16j", 0.2026, 0.0408, 0.6254]], "relaxed_in": "r²SCAN", "starting_structure": "a calculated one from the Materials Project"}, "ground_state": {"method": "r²SCAN", "program": "dft", "energy_above_hull_meV_per_atom": 1, "band_gap_eV": 3.22, "band_gap_with_spin_orbit_eV": 3.21, "magnetic_order": "antiferromagnetic"}, "notes_on_the_results": {"notes": ["Spin–orbit coupling doesn't change the gap in r²SCAN on this structure, and so is taken not to change HSE06's."]}, "run_times": {"this_property": ["HSE06 single point with band energies (22 atoms, 3×3×3 k-mesh, bands at 6 k-points, spin-polarised): 49 s on 16 vCPUs (AMD EPYC 9R45)."]}}